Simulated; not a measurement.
{"formula": "CoNi3Ga4", "space_group": "I4/mmm", "property": "orbital make-up of the electronic states", "method": {"name": "r²SCAN, with Löwdin's projections of the states", "program": "our DFT code", "known_error": "In our tests on 61 crystals, our DFT code and VASP agreed within 0.05 eV on a centre and 1 point on a share nine times in ten, but another choice of orbitals often changes a share by 10 to 60% of itself, and typically moves a centre by 0.1 eV, or by 0.3 for an early metal's d and 0.7 for a metal's p."}, "notes": ["Our DFT code projects the states on free atoms' orbitals, made orthogonal by Löwdin's method, and our own script averages over energy, so counts and shares are approximate.", "A shell's centre is the mean energy of the middle 80% of its filled states, over all its element's atoms, and its marks are the means around their 10% and 90% points. Its count includes its share of the bonds, so a formally empty shell has one too.", "Energies are from the Fermi level, and states are counted down to −12 eV, or −17 for Ga 4s and Ga 4p. A shell may have gaps between its marks, so its centre is a mean and needn't be a level. Weight in a distant band can pull a mark far out, and the centre too.", "Densities of states are of both spins, and are converged to about 5%, except beside narrow peaks and in dips. Those at the Fermi level are averaged over about 0.1 eV, so beside a steep edge they take in its tail.", "The rest of the states lies in shells that aren't named, such as most elements' outer s, or in no orbital, as between the atoms. Most metals' empty p shells aren't projected on, so their neighbours' counts and shares take in part of that weight.", "The remaining notes are on the crystal's structure and ground state.", "r²SCAN puts the magnetic metals Cr, Fe and Co too low in energy beside many of their compounds, so one that has been made can seem unstable, most of all where that element is among its competing phases.", "r²SCAN can give a metal moments that are too large, or that the real one lacks, and can choose the wrong order."], "structure": {"cell": {"a": 4.062, "c": 11.583}, "sites": [["Co", "2a", 0, 0, 0], ["Ni", "2b", 0, 0, 0.5], ["Ni", "4e", 0, 0, 0.2475], ["Ga", "8g", 0, 0.5, 0.1251]], "relaxed_in": "r²SCAN", "starting_structure": "a calculated one from the Alexandria database"}, "values": {"filled_shells": {"Co 3d": {"electrons_per_atom": 7.9, "centre_eV": -2.37, "lower_mark_eV": -4.4, "upper_mark_eV": -1.0}, "Ni 3d": {"electrons_per_atom": 8.9, "centre_eV": -2.3, "lower_mark_eV": -4.0, "upper_mark_eV": -1.1}, "Ga 4s": {"electrons_per_atom": 1.1, "centre_eV": -7.95, "lower_mark_eV": -11.1, "upper_mark_eV": -4.3}, "Ga 4p": {"electrons_per_atom": 2.4, "centre_eV": -4.82, "lower_mark_eV": -9.5, "upper_mark_eV": -1.4}}, "states_at_the_fermi_level_per_eV_per_atom": 0.31, "mean_states_per_eV_per_atom_in_ranges_from_the_fermi_level": {"−1.5 to 0 eV": 0.63, "−0.3 to 0 eV": 0.34, "0 to 0.3 eV": 0.33, "0 to 1.5 eV": 0.32}, "shares_at_the_fermi_level_percent": {"Ni 3d": 45, "Ga 4p": 27, "Co 3d": 16, "Ga 4s": 5, "the rest": 7}, "states_at_the_fermi_level_per_eV_per_atom_of_its_element": {"Co 3d": 0.39, "Ni 3d": 0.37, "Ga 4s": 0.03, "Ga 4p": 0.17}}, "ground_state": {"method": "r²SCAN", "program": "our DFT code", "energy_above_hull_meV_per_atom": 46, "magnetic_order": "antiferromagnetic"}, "notes_on_the_results": {"notes": ["Within 1.5 eV of the Fermi level the density of states, per eV and atom and averaged over about 0.1 eV, is highest (1.32) at the lower end of that range. Within 1.5 eV of the Fermi level it is lowest (0.20) at +1.45 eV."]}, "run_times": {"this_property": ["Our DFT code, r²SCAN single point with density of states (16 atoms, 243 k-points, 1,536-point k-mesh for the density of states, spin-polarised): 42 s on 16 vCPUs (AMD EPYC)."]}}